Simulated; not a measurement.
{"material": "amorphous Hf₃₁Ti₂₈Al₂₃Y₁₈ oxide", "family": "amorphous high-κ oxides", "design": {"base": "Al", "second": "Hf", "second_percent": 31, "third": "Y", "third_percent": 18, "fourth": "Ti", "fourth_percent": 28, "nitrogen": 0}, "nominal_atomic_percent": {"Al": 8.23, "Hf": 11.09, "O": 64.22, "Ti": 10.02, "Y": 6.44}, "method": "The learned potential PET-MAD-S 1.6 cooled 6 melts of about 100 atoms (starting temperature 3700 to 4500 K) at 82 to 99 K/ps, with its pressure corrected to DFT's, to 45% of their starting temperature, and then to 300 K in a few ps. r²SCAN+rVV10 then relaxed each glass's atoms and volume at 0 K. Springs kept the hot anions from pairing. So fast a quench leaves more disorder than a real glass has, and the composition may really crystallise or unmix. VASP then calculated the cells in r²SCAN+rVV10 at one k-point, without spin. A cell counts as relaxed if no force is over 0.15 eV/Å. A learned potential proposes how the ions follow a strain or a field, and directions in which it slides are pinned. That can leave one cell's modulus a fifth too high. The moduli are Voigt's averages, an upper bound. Neighbours are counted within 1.32 times the cation's usual distance to its three nearest anions, and their means are over the cations. The mean bond length averages each kind of bond's median. The formation energy is from the elements' crystals and molecules, whose runs had their own cutoff and k-meshes, with no correction. The electrons' responses are plain r²SCAN's. The spectrum is of independent electrons on a finer mesh, with the empty bands raised by HSE06's shift. Tauc's line is fitted where α is 30,000 to 200,000 per cm, and no gap is given where it ends well below the cells' lowest transitions. The index is at 633 nm, from ε∞ in a finite field, with that spectrum's dispersion.", "check_against_measurements": {"summary": "Against measurements on dense films and bulk glasses of oxides and oxynitrides, this method's mean error, and its root-mean-square error in a change, were: density 1% low and 5% (45 cases); Young's modulus 18% low and 21% (29 cases); index 1% high and 3% (34 cases); dielectric constant κ 3% low and 37% (76 cases); Tauc gap 13% low and 23% (31 cases, and 1 with no value). Over amorphous materials of all sorts, they were 1% high and 2% for 50 bond lengths, and 1% high and 13% for 53 coordination numbers. No formation energy or thermal conductivity was compared.", "properties": {"density": {"bar": "met", "least_change_taken_as_resolved": "12%"}, "Young's modulus": {"bar": "missed, with an error in a change of 21% (23% among films), against a bar of 11% and 64% for predicting no change", "least_change_taken_as_resolved": "26%"}, "refractive index": {"bar": "missed, with an error in a change of 4.1% among films, against a bar of 3.5% and 19% for predicting no change", "least_change_taken_as_resolved": "7%"}, "dielectric constant κ": {"bar": "missed, with an error in a change of 37% (45% among films), against a bar of 15% and 90% for predicting no change", "least_change_taken_as_resolved": "57%"}, "Tauc gap": {"bar": "missed, with an error in a change of 23%, against a bar of 9% and 39% for predicting no change", "least_change_taken_as_resolved": "26%"}, "mean bond length": {"bar": "missed, with an error in a change of 2.7% among films, against a bar of 2% and 22% for predicting no change", "least_change_taken_as_resolved": "4%"}, "mean coordination number": {"bar": "missed, with an error in a change of 13% (15% among films), against a bar of 10% and 69% for predicting no change", "least_change_taken_as_resolved": "17%"}}}, "density_g_per_cm3": {"mean": 5.868, "standard_error": 0.02, "cells": 6}, "youngs_modulus_gpa": {"mean": 138.339, "standard_error": 2.353, "cells": 6}, "refractive_index": {"mean": 2.06, "standard_error": 0.005, "cells": 4}, "static_dielectric_constant": {"mean": 17.717, "standard_error": 0.272, "cells": 4}, "tauc_gap_ev": {"mean": 4.463, "standard_error": 0.044, "cells": 4}, "mean_coordination": {"mean": 5.762, "standard_error": 0.034, "cells": 6}, "mean_bond_length_angstrom": {"mean": 2.049, "standard_error": 0.002, "cells": 6}, "formation_energy_ev_per_atom": {"mean": -3.529, "standard_error": 0.004, "cells": 6}, "reuss_lower_bound_on_youngs_modulus_gpa": 129.839, "neighbours": {"Al": {"O": {"number": 4.54, "median_distance_angstrom": 1.798}}, "Hf": {"O": {"number": 6.212, "median_distance_angstrom": 2.095}}, "O": {"Al": {"number": 0.591, "median_distance_angstrom": 1.798}, "Hf": {"number": 1.068, "median_distance_angstrom": 2.095}, "Ti": {"number": 0.844, "median_distance_angstrom": 1.923}, "Y": {"number": 0.708, "median_distance_angstrom": 2.339}}, "Ti": {"O": {"number": 5.4, "median_distance_angstrom": 1.923}}, "Y": {"O": {"number": 7.158, "median_distance_angstrom": 2.339}}}, "spectrum": {"note": "Near and below the gap it includes the defect states that so fast a quench leaves.", "photon_energy_ev": [3.5, 4.0, 4.5, 5.0, 5.5, 6.0, 6.5, 7.0, 7.5], "epsilon_2": [0.0, 0.0, 0.044, 0.496, 1.574, 2.518, 2.86, 3.077, 3.654]}, "notes_on_the_results": {"remarks": ["HSE06's highest filled and lowest empty levels at Γ, which may be a defect's, lie 4.37, 4.28, 4.49, 4.21 eV apart in the cells. It puts the six levels on each side of the gap 1.25 eV further apart, on average, than r²SCAN does.", "Tauc's line is fitted to the cells' mean r²SCAN spectrum of independent electrons, raised by that much, where α is 30,000 to 200,000 cm⁻¹. α first reaches 10,000 cm⁻¹ at 4.65 eV and 100,000 cm⁻¹ at 5.25 eV.", "The cells' own indices are 2.064, 2.063, 2.047, 2.068, and those cells' mean density is 5.880 g/cm³."]}, "run_times": ["melt and quench on the learned potential PET-MAD-S 1.6 (with VASP's single points, to correct its pressure), 6 runs (98 to 103 atoms): 5,067 to 11,330 s each on 4 vCPUs (AMD EPYC, Intel Xeon).", "r²SCAN+rVV10 relaxation in VASP, 6 runs (98 to 103 atoms): 380 to 2,079 s each on 16 vCPUs (AMD EPYC, Intel Xeon).", "r²SCAN response to a field in VASP, 4 runs (98 to 103 atoms): 1,486 to 2,116 s each on 16 vCPUs (AMD EPYC).", "r²SCAN+rVV10 force constants in VASP, 4 runs (98 to 103 atoms): 731 to 1,111 s each on 16 vCPUs (AMD EPYC, Intel Xeon).", "r²SCAN+rVV10 elastic constants in VASP, 6 runs (98 to 103 atoms): 1,258 to 2,578 s each on 16 vCPUs (AMD EPYC).", "HSE06 levels in VASP, 4 runs (98 to 103 atoms): 274 to 388 s each on 16 vCPUs (AMD EPYC).", "r²SCAN optical spectrum in VASP, 4 runs (98 to 103 atoms): 544 to 746 s each on 16 vCPUs (AMD EPYC, Intel Xeon)."]}